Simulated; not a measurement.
{"formula": "W3MoSe8", "space_group": "P-6m2", "property": "Seebeck coefficient against doping and temperature", "of": {"carriers": "holes"}, "method": {"name": "Boltzmann equation at a constant relaxation time, on r²SCAN's bands with spin–orbit coupling and without rVV10", "program": "The DFT code and BoltzTraP2 26.3.1", "known_error": "In our tests on 18 doped crystals with gaps under 1 eV in r²SCAN, it missed 76 measured coefficients by 24 μV/K in the median, and nine in ten by under 100. Our checks add no k-points between the lines that a note describes, so a value can occasionally be off by several times what they show, above all where many bands cross near an edge, as in a supercell."}, "notes": ["Each mass is that of one parabolic band with as many holes and the same conductivity or Seebeck coefficient. Those are of the holes alone, and count the undoped crystal's own among them.", "The values without an axis are for grains of all orientations side by side.", "While one sign of carrier conducts, the coefficient depends on how the relaxation time changes with energy, and not on its length. The second set of values has scattering in proportion to the density of states, which in doped crystals missed measurements by more, nearly always falling short, and sometimes had the wrong sign.", "The highest power factor is sought among the dopings of 10¹⁷ to 10²¹ per cm³ that give the coefficient the carriers' own sign, and leave the Fermi level within 0.5 eV of the gap.", "Doping only moves the Fermi level in the static crystal's bands, which is crude at 10²¹ per cm³. Phonon drag and polarons are left out, and whether the crystal can be so doped or so heated isn't calculated."], "caution": "Some of these results are doubtful; see the notes after them.", "structure": {"cell": {"a": 3.301, "c": 26.271}, "sites": [["W", "1a", 0, 0, 0], ["W", "2h", "1/3", "2/3", 0.2502], ["Mo", "1b", 0, 0, 0.5], ["Se", "2g", 0, 0, 0.1869], ["Se", "2g", 0, 0, 0.3136], ["Se", "2h", "1/3", "2/3", 0.0634], ["Se", "2h", "1/3", "2/3", 0.4369]], "relaxed_in": "r²SCAN+rVV10", "starting_structure": "an ordered model of a disordered alloy, made by putting other elements into a structure from the Materials Project or the Crystallography Open Database and relaxing it with the learned potential PET-OMat"}, "values": {"net_doping_per_cm3": [1e+18, 1e+19, 1e+20, 1e+21], "seebeck_coefficient_microvolt_per_K": {"300 K": [485, 292, 144, 35], "600 K": [608, 411, 226, 69], "900 K": [479, 464, 273, 102]}, "seebeck_coefficient_with_scattering_by_density_of_states_microvolt_per_K": {"300 K": [437, 242, 71, 19], "600 K": [529, 333, 153, 38], "900 K": [516, 392, 205, 55]}, "seebeck_coefficient_by_axis_microvolt_per_K": {"a": {"300 K": [490, 296, 142, 33], "600 K": [608, 412, 226, 67], "900 K": [484, 464, 273, 100]}, "c": {"300 K": [428, 240, 180, null], "600 K": [595, 400, 224, null], "900 K": [null, null, null, null]}}, "conductivity_over_relaxation_time_1e18_per_ohm_m_s": {"300 K": [0.027, 0.27, 2.8, 29], "600 K": [0.029, 0.29, 2.9, 28], "900 K": [0.038, 0.29, 2.9, 27]}, "conductivity_over_relaxation_time_by_axis_1e18_per_ohm_m_s": {"a": {"300 K": [0.037, 0.37, 3.9, 42], "600 K": [0.04, 0.4, 4.2, 40], "900 K": [0.053, 0.41, 4.1, 38]}, "c": {"300 K": [0.0063, 0.057, 0.43, null], "600 K": [0.0053, 0.052, 0.52, null], "900 K": [null, null, null, null]}}, "undoped_seebeck_coefficient_microvolt_per_K": {"600 K": -92, "900 K": -8}, "undoped_seebeck_coefficient_with_scattering_by_density_of_states_microvolt_per_K": {"600 K": 406, "900 K": 304}, "undoped_seebeck_coefficient_by_axis_microvolt_per_K": {"a": {"600 K": -68, "900 K": 5}, "c": {"600 K": -342, "900 K": -168}}, "undoped_conductivity_over_relaxation_time_1e18_per_ohm_m_s": {"600 K": 0.00052, "900 K": 0.024}, "undoped_conductivity_over_relaxation_time_by_axis_1e18_per_ohm_m_s": {"a": {"600 K": 0.00071, "900 K": 0.033}, "c": {"600 K": 0.00013, "900 K": 0.0054}}, "undoped_carriers_of_each_sign_per_cm3": {"600 K": 8500000000000000.0, "900 K": 4.2e+17}, "fermi_level_below_the_valence_band_top_eV": {"300 K": [-0.08, -0.02, 0.08, 0.3], "600 K": [-0.22, -0.1, 0.04, 0.29], "900 K": [-0.37, -0.2, -0.01, 0.28]}, "conductivity_mass_in_electron_masses": {"300 K": [1.1, 1.1, 1.0, 0.98], "600 K": [0.99, 0.99, 0.96, 1.0], "900 K": [0.98, 0.98, 0.97, 1.1]}, "seebeck_mass_in_electron_masses": {"300 K": [0.94, 0.95, 1.2, 1.2], "600 K": [1.2, 1.2, 1.3, 1.2], "900 K": [1.3, 1.3, 1.3, 1.2]}, "highest_power_factor_over_relaxation_time_1e10_W_per_m_K2_s": {"300 K": 8.1, "600 K": 19, "900 K": 31}, "doping_at_that_power_factor_per_cm3": {"300 K": 2e+20, "600 K": 3e+20, "900 K": 5e+20}, "seebeck_coefficient_at_that_power_factor_microvolt_per_K": {"300 K": 104, "600 K": 144, "900 K": 152}, "gap_of_these_bands_eV": 0.99}, "ground_state": {"method": "r²SCAN+rVV10", "program": "dft", "energy_above_hull_meV_per_atom": 1, "magnetic_order": "none"}, "notes_on_the_results": {"notes": ["The undoped crystal's own electrons and holes change the coefficient by 10 μV/K or more up to 10¹⁸ per cm³ at 900 K, and the second set's often at heavier doping and lower temperature too. Those values hang on the gap, and on giving electrons and holes the same relaxation time. r²SCAN usually makes a gap too narrow. HSE06 gives these bands a gap of 1.30 eV.", "The bands have a gap of 0.99 eV, against a gap of 1.06 eV without spin–orbit coupling.", "The sums count the calculated bands' states within 1.2 eV of the band edges, with BoltzTraP2's limit on the Fermi function's argument (fd._FD_XMAX) set to 60. For the second set, our script finds the mean squared velocity at each energy in bins of 0.005 meV, on up to eight randomly shifted k-meshes.", "BoltzTraP2 interpolated the bands from 180 k-points that symmetry leaves distinct, and misses further points near the edges by about 2 meV. The crystal's lattice planes lie up to 26.3 Å apart, so each k-point near a band edge was put on a line of 16 across the zone, at right angles to those planes. As a check, the sums were repeated with lines of half as many, and with a Fourier series that is smoother from one line to the next, each time with other random shifts. That changes the given tables of Seebeck coefficients and conductivities by 5% or less, with a coefficient's size taken as at least 86 μV/K and at most 500. Any that it changes by over 5%, or doesn't give, is null, as is an axis's coefficient wherever its conductivity is. So is any mass or power factor that rests on one, or itself changes by over 10%, or whose best doping isn't settled.", "The undoped values hang on the gap, and the coefficient above all on the assumption that electrons and holes have the same relaxation time. At 600 and 900 K the two sets disagree even in its sign, so the bands alone don't settle it. At 600 K they hold only for a perfect crystal, since a real one's defects can outnumber so few carriers. At 300 K so few carriers cross the gap that they aren't given.", "The remaining notes are on the crystal's structure and ground state.", "At its size, the gap in r²SCAN+rVV10 is typically 20 to 40% too narrow, by our tests, and can be under half the real one."]}, "run_times": {"this_property": ["r²SCAN single point, 2 runs (12 atoms): 10 s (49 k-points) and 24 s (242 k-points) on 4 vCPUs (AMD EPYC).", "r²SCAN single point with band energies, 2 runs (12 atoms, 49 k-points): 12 s (bands at 18 k-points) and 25 s (bands at 47 k-points) on 4 vCPUs (AMD EPYC).", "r²SCAN+SOC single point with band energies, 3 runs (12 atoms, 49 k-points): from 27 s (bands at 32 k-points) to 1.8 min (bands at 140 k-points) on 16 vCPUs, summing to 2.9 min.", "BoltzTraP2, band interpolation and Boltzmann transport, 3 runs (12 atoms, 24 bands): from 51 s (100 irreducible k-points) to 1.9 min (180 irreducible k-points) on 4 vCPUs (AMD EPYC), summing to 4.2 min.", "Together these used 68 vCPU-minutes."]}}